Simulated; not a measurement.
{"formula": "CoCuP", "space_group": "P4/nmm", "property": "electric field gradients and quadrupole couplings", "method": {"name": "r²SCAN", "program": "dft", "known_error": "In our tests on 74 crystals, none a known magnet or with a U, 83 quadrupole couplings lay typically 10% from the measured ones, but small ones can be far off, and in four salts with nearly degenerate d orbitals Fe's Mössbauer splittings were mostly 1.6 to 3 times too large."}, "notes": ["The gradients are for atoms at rest. Vzz is the tensor's principal value of largest size. A coupling is the size of eQVzz/h, for the isotope's tabulated quadrupole moment Q (Stone, IAEA, INDC(NDS)-0833, 2021).", "The gradients are those of the magnetic state, whose order, uneven filling of the orbitals or slight distortion can give a site a gradient or an asymmetry that the structure's symmetry forbids. Where it makes a site's atoms differ, the largest is given. An NQR line leaves out the hyperfine field of that order, which would split it.", "The remaining notes are on the crystal's structure and ground state.", "r²SCAN puts the magnetic metals Cr, Fe and Co too low in energy beside many of their compounds, so one that has been made can seem unstable, most of all where that element is among its competing phases."], "caution": "Some of these results are doubtful; see the notes after them.", "values": {"sites": {"Co": {"Vzz_1e21_V_per_m2": -0.81, "asymmetry": 0.0, "isotope": "59Co", "quadrupole_coupling_size_MHz": 8.27, "highest_NQR_line_MHz": 1.77}, "Cu": {"Vzz_1e21_V_per_m2": -3.04, "asymmetry": 0.0, "Vzz_axis": "along c (towards a neighbouring P)", "isotope": "63Cu", "quadrupole_coupling_size_MHz": 16.2, "highest_NQR_line_MHz": 8.08}, "P": {"Vzz_1e21_V_per_m2": -3.49, "asymmetry": 0.0}}}, "structure": {"origin_choice": 2, "cell": {"a": 3.599, "c": 5.463}, "sites": [["Co", "2a", 0.75, 0.25, 0], ["Cu", "2c", 0.25, 0.25, 0.3481], ["P", "2c", 0.25, 0.25, 0.7608]], "relaxed_in": "r²SCAN", "starting_structure": "a guess, made by putting other elements into a known structure and scaling its cell"}, "ground_state": {"method": "r²SCAN", "program": "dft", "energy_above_hull_meV_per_atom": 76, "magnetic_order": "ferromagnetic"}, "notes_on_the_results": {"notes": ["By Löwdin's projections, Cu's d orbitals hold 9.72 electrons, and dxy + dx²−y² − (dxz + dyz)/2 − dz² is +0.05, with z along the axis of Vzz. These counts move charge from anions to cations, so they compare only between sites with like neighbours, and to about 0.03 electron. A positive imbalance makes Vzz more positive, but uneven p orbitals, which aren't counted, often outweigh it.", "At Co and P, a coarser mesh of k-points may change the gradient by up to a quarter, or by 0.04 × 10²¹ V/m² where it is small.", "The remaining notes are on the crystal's structure and ground state.", "DFT often gives a metal weak moments that the real one lacks, so this one's may not be real."]}, "run_times": {"this_property": ["r²SCAN single point with electric field gradients, 2 runs (6 atoms, spin-polarised): 24 s (2,592 k-points) and 38 s (5,632 k-points) on 16 vCPUs (AMD EPYC).", "r²SCAN single point (6 atoms, 1,536 k-points, spin-polarised): 63 s on 4 vCPUs (AMD EPYC).", "Together these used 21 vCPU-minutes."]}}